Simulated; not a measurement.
{"material": "amorphous Al₀.₇Tm₀.₃O₁.₅ on monolayer WSe₂", "family": "amorphous insulators on monolayer channels", "design": {"channel": "WSe2", "host": "Al", "guest": "Tm", "share": 0.3, "nitrogen": 0}, "what": "one cell of amorphous Al₀.₇Tm₀.₃O₁.₅", "formula": "Al32Tm14O69", "method": "Quenched from the melt with the learned potential PET-MAD, which also gave the vibrations, and relaxed with its cell in r²SCAN (our DFT code). The gap with vibrations is from one snapshot, so its difference from the gap at rest is noisy. A gap is at Γ. It passes over one filled level for every 20 anions, and up to as many empty ones that are spread over fewer than ten atoms. Our DFT code is version 0.2.0, and VASP is version 6.6.1, in our patched build r10. PET-MAD gives forces in two ways, as the gradient of its energy and by a quicker direct prediction, which needn't agree with it. This cell was quenched with the gradient, and the glasses in the method's own check against measurements with the direct forces. The optical permittivity is from r²SCAN in VASP.", "check_against_measurements": {"summary": "This method failed its check, against 20 barriers for holes by photoemission on MoS₂ and WS₂ of one or more layers. A change of insulator was 1.31 eV off (root mean square), where 0.5 was allowed and predicting no change gives 1.28. The values were 1.0 eV off, and the worst, one each of TiO₂ and ZnO, 2.5 eV. Three changes of channel on silica were 0.95 eV off, against 0.57. Six conduction edges by internal photoemission were from 0.4 eV too low to 1.4 eV too high. These figures are from before hydrogen was tethered to the anions in the melt. The channel's gap, which the barrier for electrons subtracts, is unchecked, as are the density, the permittivity and the bonds.", "properties": {}}, "known_limit": "Where our DFT code holds a lanthanide's 4f shell in the core, it uses pslibrary's PAW files with an added f projector. That projector was set by agreement with VASP, so a repeat in VASP isn't wholly independent.", "caveats": ["The learned potential treated Tm as Lu. DFT has Tm with its 4f shell in the core, so the edges leave out any 4f levels.", "By our own rule, a cell is partly crystallised if its cations' strongest Bragg peak is over half a perfect crystal's. Glassy ones have 0.15 to 0.4 of it, and some lie between.", "The hybrid's gaps of these glasses can miss those of real films by about 2 eV either way. Silica's is 9.9 eV against a measured 8.9 (Afanas'ev and Stesmans, 2000)."], "quench_ps": 13.8, "partly_crystallised": false, "density_g_cm3": 5.045, "optical_permittivity_zz": 2.989, "gap_ev": {"r2scan": 4.098, "hse06": 5.136, "dielectric_dependent_pbe0": 6.685, "dielectric_dependent_pbe0_with_vibrations": 6.589}, "cations": {"Al": {"anions_around": 4.469, "median_bond_angstrom": 1.802}, "Tm": {"anions_around": 6.643, "median_bond_angstrom": 2.276}}, "largest_force_left_ev_angstrom": 0.027, "structure_from_learned_potential": {"lattice_angstrom": [[11.248, 0.0, 0.0], [0.0, 11.248, 0.0], [0.0, 0.0, 11.248]], "sites_fractional": [["O", 0.5354, 0.0531, 0.2416], ["Al", 0.2849, 0.2016, 0.9086], ["O", 0.7028, 0.8966, 0.6388], ["O", 0.8355, 0.4927, 0.0791], ["Al", 0.9697, 0.3004, 0.8907], ["O", 0.2958, 0.1657, 0.7533], ["Tm", 0.162, 0.2845, 0.3417], ["Tm", 0.7914, 0.0759, 0.9312], ["Al", 0.4391, 0.6513, 0.6973], ["O", 0.3269, 0.9914, 0.1646], ["O", 0.1678, 0.8263, 0.4972], ["Al", 0.3589, 0.5577, 0.4447], ["O", 0.479, 0.9827, 0.68], ["Tm", 0.094, 0.0236, 0.7839], ["O", 0.9944, 0.314, 0.0503], ["Tm", 0.5117, 0.9799, 0.0579], ["Al", 0.5869, 0.8913, 0.7693], ["Al", 0.0457, 0.9225, 0.5028], ["O", 0.0453, 0.4281, 0.2753], ["Tm", 0.6225, 0.1213, 0.6362], ["O", 0.0121, 0.1971, 0.7795], ["O", 0.2018, 0.5512, 0.9244], ["O", 0.8175, 0.2607, 0.877], ["O", 0.8576, 0.7074, 0.7316], ["O", 0.1916, 0.8068, 0.2521], ["Tm", 0.8597, 0.6835, 0.0868], ["O", 0.3172, 0.6997, 0.7824], ["O", 0.3739, 0.682, 0.5547], ["Al", 0.779, 0.2584, 0.4172], ["O", 0.6347, 0.8411, 0.3634], ["O", 0.5062, 0.3075, 0.3002], ["Al", 0.7993, 0.7821, 0.5976], ["O", 0.4925, 0.5166, 0.1046], ["O", 0.2372, 0.3214, 0.1532], ["O", 0.2319, 0.7926, 0.0162], ["O", 0.2287, 0.4423, 0.6954], ["O", 0.0677, 0.832, 0.7195], ["Al", 0.7069, 0.7034, 0.3591], ["Tm", 0.1352, 0.5963, 0.2875], ["O", 0.6273, 0.604, 0.2714], ["O", 0.7093, 0.1681, 0.3119], ["Al", 0.4152, 0.2791, 0.4218], ["Al", 0.1282, 0.2342, 0.081], ["O", 0.3076, 0.3982, 0.4268], ["Al", 0.9479, 0.1033, 0.2723], ["Al", 0.9687, 0.4432, 0.1382], ["Tm", 0.9671, 0.2055, 0.594], ["O", 0.7737, 0.4643, 0.7189], ["O", 0.8077, 0.9699, 0.2964], ["O", 0.4723, 0.8751, 0.8934], ["O", 0.0295, 0.5952, 0.1238], ["Al", 0.7111, 0.3565, 0.817], ["O", 0.0854, 0.3264, 0.5202], ["O", 0.9121, 0.8346, 0.4929], ["Al", 0.1301, 0.6568, 0.0122], ["Al", 0.3249, 0.8162, 0.885], ["O", 0.9941, 0.7103, 0.9366], ["O", 0.5092, 0.5078, 0.4371], ["O", 0.3219, 0.1617, 0.3709], ["O", 0.395, 0.3263, 0.9153], ["Al", 0.5537, 0.6557, 0.138], ["Al", 0.1493, 0.4447, 0.8305], ["O", 0.1739, 0.1086, 0.9902], ["Al", 0.9125, 0.8514, 0.3258], ["Al", 0.6754, 0.4767, 0.0653], ["O", 0.6702, 0.3754, 0.1854], ["O", 0.9285, 0.2091, 0.3847], ["O", 0.95, 0.8559, 0.1542], ["O", 0.5543, 0.7505, 0.7032], ["Tm", 0.3275, 0.4506, 0.0504], ["O", 0.677, 0.6435, 0.0435], ["Tm", 0.5292, 0.8627, 0.5242], ["O", 0.4611, 0.7793, 0.1319], ["Al", 0.3879, 0.0365, 0.3029], ["Al", 0.3128, 0.7442, 0.1628], ["O", 0.6045, 0.1746, 0.053], ["Tm", 0.1442, 0.9651, 0.1395], ["O", 0.5878, 0.0369, 0.4756], ["O", 0.4253, 0.1095, 0.9265], ["O", 0.2471, 0.604, 0.1336], ["Al", 0.8278, 0.9534, 0.141], ["O", 0.3337, 0.6664, 0.3281], ["Al", 0.5358, 0.252, 0.9331], ["Al", 0.9536, 0.804, 0.82], ["O", 0.9892, 0.4476, 0.8309], ["Al", 0.1329, 0.4608, 0.5697], ["O", 0.7171, 0.4026, 0.4212], ["Al", 0.6087, 0.2268, 0.2055], ["O", 0.6287, 0.3962, 0.9413], ["O", 0.383, 0.9131, 0.4016], ["O", 0.0304, 0.5638, 0.6386], ["O", 0.262, 0.9398, 0.8154], ["Al", 0.3821, 0.0341, 0.7891], ["O", 0.1698, 0.3157, 0.9159], ["O", 0.8918, 0.0906, 0.118], ["Al", 0.9077, 0.5499, 0.735], ["O", 0.7226, 0.6685, 0.514], ["O", 0.7071, 0.933, 0.0524], ["O", 0.8478, 0.7113, 0.2905], ["O", 0.1866, 0.5749, 0.4765], ["Tm", 0.1791, 0.7032, 0.6409], ["O", 0.0255, 0.9687, 0.3471], ["O", 0.7781, 0.2136, 0.5702], ["Al", 0.5985, 0.4444, 0.3139], ["O", 0.0938, 0.1453, 0.2138], ["O", 0.4853, 0.2593, 0.5602], ["Al", 0.6559, 0.0097, 0.3409], ["O", 0.0524, 0.0429, 0.5956], ["O", 0.4935, 0.5057, 0.6935], ["O", 0.9276, 0.952, 0.8685], ["Tm", 0.6449, 0.5018, 0.5699], ["O", 0.5859, 0.2616, 0.7763], ["Tm", 0.402, 0.3385, 0.7068], ["Al", 0.2774, 0.8038, 0.3906], ["O", 0.6561, 0.0249, 0.822]]}, "structure_after_r2scan": {"lattice_angstrom": [[11.18, 0.028, 0.013], [0.028, 11.199, 0.051], [0.013, 0.051, 11.388]], "sites_fractional": [["O", 0.5372, 0.0508, 0.2427], ["Al", 0.2794, 0.2028, 0.9061], ["O", 0.7037, 0.8976, 0.639], ["O", 0.8363, 0.4939, 0.0771], ["Al", 0.9769, 0.3005, 0.8894], ["O", 0.2943, 0.1639, 0.7536], ["Tm", 0.1598, 0.2824, 0.3437], ["Tm", 0.7977, 0.076, 0.9282], ["Al", 0.4401, 0.6502, 0.697], ["O", 0.3266, 0.993, 0.166], ["O", 0.1672, 0.8244, 0.4956], ["Al", 0.3585, 0.5571, 0.4436], ["O", 0.4794, 0.9856, 0.6815], ["Tm", 0.0944, 0.0204, 0.7786], ["O", 0.9973, 0.3147, 0.0498], ["Tm", 0.5108, 0.9827, 0.0585], ["Al", 0.5891, 0.8922, 0.769], ["Al", 0.0444, 0.9214, 0.5017], ["O", 0.0448, 0.4258, 0.2727], ["Tm", 0.6229, 0.1223, 0.6361], ["O", 0.0015, 0.1903, 0.7782], ["O", 0.2034, 0.548, 0.9289], ["O", 0.8194, 0.2658, 0.884], ["O", 0.8569, 0.7069, 0.7332], ["O", 0.1905, 0.8075, 0.2503], ["Tm", 0.8603, 0.6856, 0.0869], ["O", 0.3181, 0.6987, 0.7826], ["O", 0.3734, 0.6784, 0.5557], ["Al", 0.7803, 0.2588, 0.4134], ["O", 0.6377, 0.8411, 0.3696], ["O", 0.5074, 0.3082, 0.2998], ["Al", 0.7985, 0.7804, 0.5987], ["O", 0.4957, 0.5172, 0.1107], ["O", 0.2376, 0.3196, 0.1501], ["O", 0.2344, 0.7911, 0.0168], ["O", 0.2275, 0.4511, 0.6935], ["O", 0.0693, 0.8294, 0.7182], ["Al", 0.7097, 0.7019, 0.3635], ["Tm", 0.1321, 0.5961, 0.2883], ["O", 0.6304, 0.6064, 0.2728], ["O", 0.7109, 0.1679, 0.3109], ["Al", 0.417, 0.2809, 0.4212], ["Al", 0.1267, 0.231, 0.0866], ["O", 0.3063, 0.3984, 0.4232], ["Al", 0.9477, 0.1011, 0.2739], ["Al", 0.9692, 0.4425, 0.1362], ["Tm", 0.965, 0.2057, 0.5934], ["O", 0.7715, 0.4625, 0.7197], ["O", 0.8082, 0.9706, 0.2958], ["O", 0.4734, 0.8775, 0.8931], ["O", 0.0294, 0.5953, 0.1243], ["Al", 0.7104, 0.3579, 0.8219], ["O", 0.087, 0.3258, 0.5214], ["O", 0.9103, 0.8335, 0.4932], ["Al", 0.1318, 0.6559, 0.0144], ["Al", 0.3268, 0.8135, 0.8855], ["O", 0.9971, 0.7106, 0.9381], ["O", 0.5095, 0.5068, 0.4346], ["O", 0.3239, 0.1627, 0.3714], ["O", 0.3891, 0.3288, 0.9132], ["Al", 0.5564, 0.6573, 0.1411], ["Al", 0.1493, 0.4501, 0.8287], ["O", 0.1722, 0.1102, 0.9924], ["Al", 0.9129, 0.8503, 0.3263], ["Al", 0.6756, 0.4767, 0.0653], ["O", 0.6731, 0.3755, 0.1852], ["O", 0.9314, 0.2075, 0.3853], ["O", 0.9497, 0.8565, 0.1556], ["O", 0.5521, 0.7533, 0.7022], ["Tm", 0.3305, 0.4513, 0.0537], ["O", 0.6769, 0.6449, 0.0441], ["Tm", 0.527, 0.8639, 0.5264], ["O", 0.4618, 0.7803, 0.1325], ["Al", 0.3884, 0.037, 0.3021], ["Al", 0.3136, 0.7434, 0.1642], ["O", 0.5964, 0.1773, 0.056], ["Tm", 0.1433, 0.9641, 0.1362], ["O", 0.5879, 0.0389, 0.4765], ["O", 0.4236, 0.1112, 0.9262], ["O", 0.2471, 0.6034, 0.1362], ["Al", 0.8276, 0.956, 0.1418], ["O", 0.3331, 0.6671, 0.3286], ["Al", 0.5317, 0.253, 0.9334], ["Al", 0.956, 0.8007, 0.8193], ["O", 0.9887, 0.4511, 0.8295], ["Al", 0.1294, 0.462, 0.5691], ["O", 0.7196, 0.4036, 0.4164], ["Al", 0.6095, 0.228, 0.2053], ["O", 0.6246, 0.3977, 0.943], ["O", 0.3819, 0.9131, 0.4004], ["O", 0.0245, 0.5634, 0.6344], ["O", 0.2622, 0.9386, 0.8191], ["Al", 0.3834, 0.0329, 0.7929], ["O", 0.1593, 0.3124, 0.9009], ["O", 0.8955, 0.0917, 0.119], ["Al", 0.9045, 0.5487, 0.7333], ["O", 0.7235, 0.6651, 0.5168], ["O", 0.7089, 0.9363, 0.0518], ["O", 0.8511, 0.7093, 0.2932], ["O", 0.184, 0.5748, 0.4754], ["Tm", 0.1805, 0.6997, 0.6387], ["O", 0.0251, 0.9672, 0.3485], ["O", 0.7758, 0.2173, 0.5656], ["Al", 0.5999, 0.4459, 0.3112], ["O", 0.0953, 0.1432, 0.2171], ["O", 0.4874, 0.2644, 0.5596], ["Al", 0.6562, 0.0095, 0.3433], ["O", 0.0519, 0.0417, 0.5931], ["O", 0.4937, 0.5039, 0.6916], ["O", 0.9308, 0.9485, 0.8676], ["Tm", 0.6446, 0.4934, 0.5675], ["O", 0.5853, 0.2629, 0.7786], ["Tm", 0.3998, 0.3383, 0.706], ["Al", 0.275, 0.8049, 0.3874], ["O", 0.6602, 0.0258, 0.8208]]}, "run_times": ["r²SCAN and HSE06 on the channel in our DFT code, 2 runs (3 to 12 atoms): 24 to 45 s each on 16 vCPUs (AMD EPYC, Intel Xeon).", "melt and quench of the film with PET-MAD, 16 runs (147 atoms): 2,008 to 3,224 s each on 4 vCPUs (AMD EPYC).", "relaxation of the sheet on the film with PET-MAD and D3, 16 runs (183 atoms): 405 to 736 s each on 4 vCPUs (AMD EPYC, Intel Xeon).", "r²SCAN+rVV10 relaxation of the stack in our DFT code, 16 runs (183 atoms): 72 to 157 s each on 16 vCPUs (AMD EPYC).", "melt, quench and vibrations of the glass with PET-MAD, on its energy's gradient, 6 runs (115 atoms): 3,585 to 3,791 s each on 4 vCPUs (AMD EPYC, Intel Xeon).", "r²SCAN relaxation of the glass in our DFT code, 6 runs (115 atoms): 138 to 377 s each on 16 vCPUs (AMD EPYC, Intel Xeon).", "levels of the glass in our DFT code, once with HSE06 and twice with dielectric-dependent PBE0, 6 runs (115 atoms): 212 to 679 s each on 16 vCPUs (AMD EPYC, Intel Xeon)."]}